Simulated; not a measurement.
{"formula": "In2CrF5", "space_group": "P-1", "property": "band gap and magnetic moments under pressure", "method": {"name": "r²SCAN+U (U = 1 eV on Cr), from cells of slightly less and more volume with the shape and atoms relaxed, at 0 K", "program": "dft", "known_error": "In our tests of r²SCAN on nine mostly stiff crystals without moments, the gap's dE/d ln V was on average 1.0 eV from the measured one and its dE/dP 7 meV per GPa, though a soft crystal's error per GPa can be many times that, and those tests say nothing of a magnet's slopes."}, "notes": ["The remaining notes are on the crystal's structure and ground state.", "In our tests on five chlorides and bromides, the gap in r²SCAN with a U was up to 1.5 eV too narrow. We have tested no fluoride, whose gap may be several eV too narrow.", "r²SCAN+U can choose the wrong magnetic order, or give one to a crystal that really has none."], "caution": "Some of these results are doubtful; see the notes after them.", "structure": {"cell": {"a": 5.46, "b": 7.249, "c": 7.869, "alpha": 112.44, "beta": 105.66, "gamma": 99.53}, "sites": [["In", "2i", 0.3159, 0.1091, 0.6674], ["In", "2i", 0.3806, 0.6386, 0.6809], ["Cr", "1a", 0, 0, 0], ["Cr", "1c", 0, 0.5, 0], ["F", "2i", 0.1353, 0.3819, 0.7964], ["F", "2i", 0.1384, 0.773, 0.0149], ["F", "2i", 0.1623, 0.1577, 0.2769], ["F", "2i", 0.3222, 0.1284, 0.982], ["F", "2i", 0.3377, 0.5576, 0.1966]], "relaxed_in": "r²SCAN+U (U = 1 eV on Cr)", "starting_structure": "a guess, made by putting other elements into another crystal's structure, and relaxing or resizing it with learned potentials"}, "values": {"gap_slope_with_pressure_meV_per_GPa": null, "gap_slope_with_log_volume_eV": null, "least_direct_gap_slope_with_log_volume_eV": null, "log_moment_slope_with_log_volume": -0.01, "hydrostatic_bulk_modulus_GPa": null}, "ground_state": {"method": "r²SCAN+U", "program": "dft", "energy_above_hull_meV_per_atom": 9, "band_gap_eV": 0.87, "magnetic_order": "ferromagnetic", "kind_of_order_is_decided_in_this_method": false}, "notes_on_the_results": {"notes": ["With 2% less and more volume (steps of 0.02 in ln V), and the shape and atoms relaxed, in the same magnetic order, the pressure changes by +0.07 and −0.11 GPa, which is a bulk modulus of 4.5 GPa. Each 1% of volume changes a by −0.09%, b by −0.09% and c by 0.75%, and the angles too. Since layers, chains and molecules are too easily squeezed without dispersion forces, that modulus can't be trusted, and nor can a slope per GPa, so neither counts as a result.", "The r²SCAN+U gap changes by −93 meV when squeezed and by +80 meV when stretched. Those make no single slope. The squeezed side alone gives a dE/d ln V of 4.63 eV and the stretched side 3.99, and neither counts as a result.", "The least direct gap changes by −81 meV when squeezed and by +71 meV when stretched. Those make no single slope. The squeezed side alone gives a dE/d ln V of 4.07 eV and the stretched side 3.53, and neither counts as a result.", "The integral of the spin density's size, which is 0.39 μB per atom, changes by +0.03% when squeezed and by −0.02% when stretched, so d ln m/d ln V is −0.01. The net moment doesn't change.", "The remaining notes are on the crystal's structure and ground state.", "The magnetic order is undecided, since the lowest states are too close to rank with confidence.", "The gap depends on the order: in r²SCAN+U and on the same k-points, another state, with opposed spins and no net moment, has a gap that is 0.12 eV wider."]}, "run_times": {"this_property": ["r²SCAN+U relaxation in a fixed cell, 11 runs (16 atoms, 175 k-points, spin-polarised): from 32 s (1 step) to 77 s (5 steps) on 16 vCPUs (AMD EPYC), summing to 12 min.", "r²SCAN+U single point with band energies, 3 runs (16 atoms, 175 k-points, bands at 66 k-points, spin-polarised): 28 to 35 s each on 16 vCPUs (AMD EPYC), summing to 94 s.", "Together these used 3.6 vCPU-hours."]}}